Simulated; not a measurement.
{"property": "XPS core-level shifts at a defect", "host": "α-Al₂O₃", "formula": "Al2O3", "space_group": "R-3c", "defect": "an interstitial Ni", "symbol": "Ni_i(0)", "charge": 0, "series": ["Core-level shifts of the host's atoms around an interstitial guest in α-Al₂O₃"], "method": "Every value is calculated by DFT, and not measured, in the plane-wave PAW program VASP 6.6.1. The cell has 190 sites, on a lattice from r²SCAN in our DFT code, with one mean-value k-point, a cutoff of 410 eV, a finer grid for the density than usual and the PAW files Al_GW, Ni and O. The start is the lowest state of this charge in an earlier search of many sites, shapes and spins, in r²SCAN and HSE06. Its relaxation is in the meta-GGA r²SCAN, as a closed shell. That state's bonds, charges and core levels are used to choose at most three atoms, within 5.5 Å of the defect. On that structure, r²SCAN, the screened hybrid HSE06 and the GGA PBEsol give each one's binding energy as the difference of two total energies (ΔSCF), without and with a whole core hole. Its electron leaves the cell, the valence electrons relax, and the atoms and the other core electrons are held. The hole has no spin, and there is no spin–orbit coupling. Such an energy holds a constant of the PAW file, so only its shift is given, from a reference in the same supercell. Our own code aligns each cell with the perfect one by its far atoms' core levels, and takes out the potential of a charged defect's images, as Kumagai and Oba's point charges (Phys. Rev. B 89, 195205) in the crystal's calculated static permittivity. Bader charges are from critic2, with the smooth valence density summed in the whole density's basins, so they can differ from all-electron ones. The warm-ups start from neutral atoms' density, which in a charged cell draws a harmless warning from VASP's mixer (BRMIX).", "definitions": "A positive shift is to a higher binding energy. It's that between two peaks of one sample, with one Fermi level, in the limit of few defects. A defect that moves the Fermi level also moves all the peaks together, which isn't counted. A charged defect's own potential is counted, with no screening by free carriers or by a nearby defect of the other sign. The initial-state part is from the Kohn–Sham core level in the ground state, and the screening part is the rest, which is negative where the electrons screen the hole better than at the reference. The final state is the one that an SCF with a closed shell reached, and there are no satellites, widths or intensities. Few atoms lie beside a dilute defect, so a shift doesn't show that its peak could be seen. A small v is a vacancy.", "lab_check": "This method missed its lab check, whose mark was a mean miss of 25%. On 36 shifts of a host's atom with one or two known bonds changed, r²SCAN's mean miss was 0.63 eV, or 56% of the measured shifts' mean size (59% in HSE06 and 52% in PBEsol). Of the 34 that were measured at 0.3 eV or more, it gave 33 the right sign and 1 almost no shift, but it gave the smaller shift of Si–H in silicon the wrong sign. All are lines of O, C, Si, Ge or As, so no metal's line was checked, and none was measured at a lone defect in a bulk crystal. They are of the same bond at a surface, at an interface or in a film, where its strain, screening and charge differ. Our shift was too large in 13 of the 14 where our defect was charged (mostly O–H), and too small in 15 of the 22 where it was neutral. On 6 shifts between two forms of a guest, mostly in heavily doped or implanted samples, r²SCAN's mean miss was 2.55 eV (89%), with every sign right. Most of that miss is from two shifts in SiO₂ between forms of opposite charge, which it made about 2.5 times too large.", "known_error": "In our tests in r²SCAN, a cell about twice as large moved 35 shifts at 16 charged defects by a mean 0.02 eV (1.5% of their mean size) and at most 0.08, and 12 shifts at 6 neutral ones by a mean 0.04 eV (6%) and at most 0.15, at a deep defect in silicon. A cutoff of 600 eV with harder PAW files for the light elements moved 20 shifts by a mean 0.01 eV (0.7%). Like atoms' core levels in the perfect cells differ by up to 0.04 eV, and mostly by under 0.01, so a shift of under 0.1 eV means little. Searching 47 defects again, with three times the random moves, found a state that was over 0.1 eV lower at 5 of their 154 stable charges (3%), all in oxides.", "notes": ["Ni's own line isn't given, as this defect is the reference for Ni's other forms in this crystal.", "In our tests on a few gas molecules, the frozen core of this PAW file for Al put two Al 2p shifts a mean 0.15 eV (12%) off all-electron ΔSCF's in PySCF."], "lines": [{"line": "Al 2p", "atom": "Al4", "which": "the Al whose bonds the defect changes most, or one of several such, which is on or near a site of its own, 2.2 Å from the nearest part of the defect", "neighbours_in_r²SCAN": "5 O at 1.77 to 2.05 Å and 1 Ni at 2.15 Å", "Bader_charge_in_r²SCAN_e": 2.46, "against": "the line of Al in the perfect crystal", "shift_eV": {"r²SCAN": -0.58, "HSE06": -0.52, "PBEsol": -0.48}, "agreement_between_methods": "The three methods agree on the sign. They span 0.10 eV, or 19% of their mean size.", "parts_in_r²SCAN_eV": {"initial_state": -0.21, "screening": -0.37}, "alignment_and_images_included_in_r²SCAN_eV": 0.1, "reference_sites_in_r²SCAN": [{"neighbours": "6 O at 1.86 to 1.97 Å", "Bader_charge_e": 2.52}]}, {"line": "O 1s", "atom": "O3", "which": "the O whose bonds the defect changes most, or one of several such, which is on or near a site of its own, 1.8 Å from the nearest part of the defect", "neighbours_in_r²SCAN": "1 Ni at 1.84 Å and 3 Al at 1.84 to 1.91 Å", "Bader_charge_in_r²SCAN_e": -1.55, "against": "the line of O in the perfect crystal", "shift_eV": {"r²SCAN": -0.38, "HSE06": -0.37, "PBEsol": -0.3}, "agreement_between_methods": "The three methods agree on the sign. They span 0.08 eV, or 23% of their mean size.", "parts_in_r²SCAN_eV": {"initial_state": 0.0, "screening": -0.38}, "alignment_and_images_included_in_r²SCAN_eV": 0.1, "reference_sites_in_r²SCAN": [{"neighbours": "4 Al at 1.86 to 1.97 Å", "Bader_charge_e": -1.68}]}, {"line": "O 1s", "atom": "O2", "which": "of the O at and around the defect, the one with the largest initial-state shift, which is on or near a site of its own, 1.8 Å from the nearest part of the defect", "neighbours_in_r²SCAN": "4 Al at 1.82 to 2.08 Å and 1 Ni at 1.83 Å", "Bader_charge_in_r²SCAN_e": -1.6, "against": "the line of O in the perfect crystal", "shift_eV": {"r²SCAN": 0.02, "HSE06": 0.03, "PBEsol": 0.08}, "agreement_between_methods": "The three methods agree that it's within 0.1 eV of zero. They span 0.06 eV.", "parts_in_r²SCAN_eV": {"initial_state": 0.41, "screening": -0.39}, "alignment_and_images_included_in_r²SCAN_eV": 0.1, "reference_sites_in_r²SCAN": [{"neighbours": "4 Al at 1.86 to 1.97 Å", "Bader_charge_e": -1.68}]}], "structure_in_r²SCAN": {"shape": "One Ni lies between the sites, with 4 O at 1.83 to 2.24 Å and 3 Al at 2.15 to 2.28 Å.", "largest_force_eV_per_Å": 0.02, "triplet_above_the_closed_shell_at_this_structure_and_k_point_eV": 3.04, "nearest_and_most_shifted_atoms": {"columns": "atom, x, y and z (Å from the defect's middle), Bader charge (e), and initial-state shift (eV; Al 2p and O 1s) from its own site in the perfect crystal, or for one of the defect's own atoms from its reference", "rows": ["Ni1 0.000 0.000 0.000 -0.14 –", "O2 1.021 0.680 1.356 -1.60 +0.41", "O3 -1.004 0.641 -1.399 -1.55 +0.00", "Al4 0.007 2.114 0.404 +2.46 -0.21", "Al5 -0.017 -0.861 -2.052 +2.50 -0.13", "O6 -1.719 -0.730 1.214 -1.66 +0.10", "O7 1.732 -0.939 -1.061 -1.67 +0.08", "Al8 0.006 -0.831 2.119 +2.50 +0.03", "Al9 2.406 0.615 -0.188 +2.52 +0.16", "Al10 -2.417 0.601 -0.216 +2.52 +0.08", "O11 -0.923 -2.199 -1.065 -1.68 +0.07", "O12 0.751 -2.291 1.166 -1.68 +0.07", "O13 1.473 1.996 -1.025 -1.69 -0.03", "O14 -1.679 1.885 1.160 -1.69 +0.04", "Al15 -0.007 1.940 -2.354 +2.52 +0.01", "Al16 2.401 -2.163 0.296 +2.52 +0.00", "O17 -0.723 3.220 -0.999 -1.69 +0.19", "O18 0.770 3.512 1.179 -1.68 +0.24", "O19 0.759 -2.078 -3.231 -1.68 +0.15", "O20 -0.711 -2.075 3.340 -1.68 +0.13", "Al21 0.009 4.752 -0.186 +2.52 +0.14"]}, "primitive_cell_Å": ["-4.7596 0.0000 0.0000", "2.3798 -4.1219 0.0000", "-2.3798 1.3740 4.3321"], "supercell_matrix": [[-2, -3, -1], [0, 2, -1], [3, 0, -1]], "nearest_image_Å": 12.7}, "run_times": ["r²SCAN relaxation in VASP, with core levels and a triplet's single point (191 atoms): 906 s on 16 vCPUs (Intel Xeon).", "r²SCAN relaxation of the perfect cell in VASP, with core levels (190 atoms): 185 s on 16 vCPUs (Intel Xeon).", "r²SCAN single point in VASP, and its Bader charges in critic2, 2 runs (190 to 191 atoms): 443 to 558 s each on 16 vCPUs (AMD EPYC).", "r²SCAN single points without a core hole and with each, in VASP, from a semilocal warm-up, 3 runs (190 to 191 atoms): 408 to 1,116 s each on 16 vCPUs (AMD EPYC).", "HSE06 single point without a core hole, in VASP, from a semilocal warm-up, 2 runs (190 to 191 atoms): 898 to 1,360 s each on 16 vCPUs (AMD EPYC).", "HSE06 single point with a core hole, in VASP, from a semilocal warm-up, 5 runs (190 to 191 atoms): 964 to 1,341 s each on 16 vCPUs (AMD EPYC, Intel Xeon).", "PBEsol single points without a core hole and with each, in VASP, from a semilocal warm-up, 3 runs (190 to 191 atoms): 172 to 413 s each on 16 vCPUs (AMD EPYC).", "PBEsol single point without a core hole, in VASP, from a semilocal warm-up (190 atoms): 137 s on 16 vCPUs (AMD EPYC)."]}